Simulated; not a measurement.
{"formula": "Cs2PdIrO6", "space_group": "P-3m1", "property": "orbital make-up of the electronic states", "method": {"name": "r²SCAN, with Löwdin's projections of the states", "program": "our DFT code", "known_error": "In our tests on 61 crystals, our DFT code and VASP agreed within 0.05 eV on a centre and 1 point on a share nine times in ten, but another choice of orbitals often changes a share by 10 to 60% of itself, and typically moves a centre by 0.1 eV, or by 0.3 for an early metal's d and 0.7 for a metal's p."}, "notes": ["Our DFT code projects the states on free atoms' orbitals, made orthogonal by Löwdin's method, and our own script averages over energy, so counts and shares are approximate.", "A shell's centre is the mean energy of the middle 80% of its filled states, over all its element's atoms, and its marks are the means around their 10% and 90% points. Its count includes its share of the bonds, so a formally empty shell has one too.", "What a shell has below the lowest energy that is counted, as in the 2s bands of N, O and F, is left out, so its count can be short.", "Energies are from the valence-band top, and states are counted down to −12 eV, or −17 for Cs 5p. A shell may have gaps between its marks, so its centre is a mean and needn't be a level. Weight in a distant band can pull a mark far out, and the centre too.", "The shares of the highest filled and the lowest empty state are means over any states that are degenerate with them. Those within 0.3 eV can differ, since a flatter band nearby can outweigh that state.", "The rest of the states lies in shells that aren't named, such as most elements' outer s, or in no orbital, as between the atoms. Most metals' empty p shells aren't projected on, so their neighbours' counts and shares take in part of that weight.", "The empty d shell of Cs isn't projected on, so the other atoms' shares take in part of that weight.", "These states are calculated without spin–orbit coupling, which would split Cs 5p and Ir 5d.", "The remaining notes are on the crystal's structure and ground state.", "With spin–orbit coupling a gap in r²SCAN is usually too narrow, so it needn't be nearer the real one than the gap without.", "The magnetic orders were compared without spin–orbit coupling, which is strong on Ir, and can change which is lowest.", "r²SCAN can choose the wrong magnetic order, or give one to a crystal that really has none."], "caution": "The crystal's structure or ground state is in some doubt; see the notes after the results.", "structure": {"cell": {"a": 6.362, "c": 5.287}, "sites": [["Cs", "2d", "1/3", "2/3", 0.2311], ["Pd", "1a", 0, 0, 0], ["Ir", "1b", 0, 0, 0.5], ["O", "6i", 0.1338, 0.8662, 0.7389]], "relaxed_in": "r²SCAN", "starting_structure": "a calculated one from the Alexandria database"}, "values": {"filled_shells": {"Cs 5p": {"electrons_per_atom": 5.9, "centre_eV": -6.81, "lower_mark_eV": -7.2, "upper_mark_eV": -5.7}, "Pd 4d": {"electrons_per_atom": 7.9, "centre_eV": -4.03, "lower_mark_eV": -6.5, "upper_mark_eV": -1.1}, "Ir 5d": {"electrons_per_atom": 6.1, "centre_eV": -4.71, "lower_mark_eV": -7.1, "upper_mark_eV": -0.4}, "O 2p": {"electrons_per_atom": 4.8, "centre_eV": -2.87, "lower_mark_eV": -6.1, "upper_mark_eV": -0.8}}, "shares_within_0.3_eV_of_the_valence_band_top_percent": {"O 2p": 60, "Ir 5d": 28, "Pd 4d": 8, "the rest": 3}, "shares_within_0.3_eV_of_the_conduction_band_bottom_percent": {"O 2p": 48, "Ir 5d": 41, "Pd 4d": 7, "the rest": 4}, "shares_of_the_highest_filled_state_percent": {"O 2p": 63, "Ir 5d": 24, "Pd 4d": 10, "the rest": 3}, "shares_of_the_lowest_empty_state_percent": {"O 2p": 52, "Ir 5d": 35, "Pd 4d": 9, "the rest": 4}}, "ground_state": {"method": "r²SCAN", "program": "our DFT code", "energy_above_hull_meV_per_atom": 6, "magnetic_order": "antiferromagnetic"}, "notes_on_the_results": {"notes": ["The highest energy at which Cs 5p holds most of the states is −6.51 eV, with no empty range between that and the next filled states.", "The remaining notes are on the crystal's structure and ground state.", "Without a U, the gap in r²SCAN of a compound with moments on an open d shell can be several times too narrow."]}, "run_times": {"this_property": ["Our DFT code, r²SCAN single point with density of states (20 atoms, 6×6×6 k-mesh, 10×10×10 k-mesh for the density of states, spin-polarised): 5.3 min on 16 vCPUs (Intel Xeon)."]}}